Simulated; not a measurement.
{"formula": "MnNi2Rh3", "space_group": "Cmmm", "property": "altermagnetism and spin splitting", "method": {"name": "r²SCAN", "program": "dft", "known_error": "Its classing of a given order agreed with a second analysis for all 137 antiferromagnets in our tests, so it is as sure as the calculated order and structure."}, "notes": ["In the calculated order, spins are opposed in all of the Ni–Ni pairs at 2.64 Å and in none of the Mn–Ni pairs at 2.68 Å. The real crystal's pattern can be another.", "The remaining notes are on the crystal's structure and ground state.", "r²SCAN can give a metal moments that are too large, or that the real one lacks, and can choose the wrong order."], "values": {"is_altermagnet": false, "largest_spin_moment_within_a_sphere_μB": 3.56}, "structure": {"cell": {"a": 3.758, "b": 11.368, "c": 3.563}, "sites": [["Mn", "2a", 0, 0, 0], ["Ni", "4i", 0, 0.3313, 0], ["Rh", "2c", 0.5, 0, 0.5], ["Rh", "4j", 0, 0.1696, 0.5]], "relaxed_in": "r²SCAN", "starting_structure": "a calculated one from the Alexandria database"}, "ground_state": {"method": "r²SCAN", "program": "dft", "energy_above_hull_meV_per_atom": 44, "magnetic_order": "antiferromagnetic"}, "notes_on_the_results": {"notes": ["It isn't an altermagnet, since a translation takes one spin's atoms to the other's, which makes the two spins' bands the same at every k-point. None of the orders that were searched is one."]}}